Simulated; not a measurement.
{"formula": "Ra2USe4", "space_group": "Pbam", "property": "magnetic ground state among collinear orders", "method": {"name": "r²SCAN+rVV10", "program": "dft", "known_error": "On compounds of Ce, Yb and the actinides in our tests, it told rightly whether a magnet has a net moment or is an antiferromagnet in 29 of 41, and gave moments to 30 of 43 that have no magnetic order."}, "notes": ["The moments are spins alone, and a site's is that within a sphere whose radius is about 0.4 of its atom's shortest bond.", "A label such as Se1 counts that element's sites, in the structure's order.", "The values with spin–orbit coupling rest on a further run, with no atom moved and the spins started along c. All the others leave it out. A small change in an actinide's spin doesn't show that the coupling matters little.", "Nearly all the compounds of Ra from which the hull is built are copies of like elements' compounds, so a missing competing phase is likelier than usual.", "A partly filled 5f shell has several states in r²SCAN, and a calculation can end in one that is up to 0.1 eV per atom above the lowest, with another gap and another ranking of the magnetic orders.", "The moments on uranium are the spins alone, without the orbital moment, which opposes the spin and is usually as large or larger. The real moments on uranium, and their order, may be quite different, or they may vanish.", "r²SCAN puts the filled 5f levels of uranium too high and the empty ones too low, so the real gap may be much wider than r²SCAN's.", "With spin–orbit coupling a gap in r²SCAN+rVV10 is usually too narrow, so it needn't be nearer the real one than the gap without."], "caution": "Some of these results are doubtful; see the notes after them.", "values": {"magnetic_order": "antiferromagnetic", "kind_of_order_is_decided_in_this_method": false, "net_moment_μB_per_formula_unit": 0.0, "site_moments_μB": {"U": [2.01, -2.01], "Se1": [0.04, -0.04], "Se2": [0.04, -0.04]}, "with_spin_orbit": {"sizes_of_spin_moments_μB": {"U": 1.89}}, "without_it_on_the_same_k_points": {"sizes_of_spin_moments_μB": {"U": 2.01}}}, "structure": {"cell": {"a": 8.222, "b": 13.026, "c": 4.547}, "sites": [["Ra", "4g", 0.0798, 0.3214, 0], ["U", "2b", 0, 0, 0.5], ["Se", "4g", 0.2119, 0.0529, 0], ["Se", "4h", 0.1318, 0.8042, 0.5]], "relaxed_in": "r²SCAN+rVV10", "starting_structure": "a guess, made by putting other elements into another crystal's structure, with its cell estimated from like compounds, by learned potentials and a fit to DFT's volumes"}, "ground_state": {"method": "r²SCAN+rVV10", "program": "dft", "energy_above_hull_meV_per_atom": 27}, "notes_on_the_results": {"notes": ["By their coarse meshes of k-points, the list's energies can be several meV off.", "The magnetic order is undecided, since the lowest states are too close to rank with confidence. One of them has a net moment of 2.0 μB per formula unit, and the values are for another. Spins are parallel out to 4.55 Å, and opposed in all of the U–U pairs at 7.70 Å and in none at 8.22 Å. The spins form alternating (010) layers, 6.5 Å apart.", "This is the lowest state found from eight collinear starts. The list's distances and energies, per U, are from rougher runs with fewer k-points, on the structure relaxed from parallel spins. With the full k-points, and relaxed only where that promised a gain, this state lies 0.7 meV per U below parallel spins. Relaxing this order promised next to no gain, so its structure is the one to which the parallel start relaxed. The list leaves out further states, from +175 up."]}}